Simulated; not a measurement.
{"formula": "NaBa3Os2O9", "space_group": "P6_3/mmc", "property": "Mössbauer parameters", "of": {"nucleus": "189Os"}, "method": {"name": "r²SCAN", "program": "dft", "known_error": "These runs use the DFT code's usual PAW data, as the ground state did."}, "notes": ["The parameters are for atoms at rest. Velocities are for the γ ray of 36.2 keV. The coupling is eQVzz, for the ground level's tabulated quadrupole moment Q of +860 mb (Stone, IAEA, INDC(NDS)-0833, 2021).", "The hyperfine field rests on the calculated magnetic order, leaves out its orbital and dipolar parts, which can be as large, and isn't given as a value. It has hardly been tested at this nucleus, and may be several times off.", "The isomer shift is against a source of ¹⁸⁹Ir, from the density at the nucleus by a straight line that is fitted to the measured shifts of 5 sites. So few sites, none of them in an alloy, make the known error itself unsure, and three of them are complex ions, which we calculated in salts of our own choice. We haven't compared this nucleus's calculated couplings with measured ones.", "Spin–orbit coupling is left out, which can move the gradients at and beside Os. In our tests it moved some heavy elements' by next to nothing, and Bi's in Bi₂Se₃ by over half.", "The gradients are those of the magnetic state, whose order, uneven filling of the orbitals or slight distortion can give a site a gradient or an asymmetry that the structure's symmetry forbids.", "The gradient at Os depends on how its open d shell is filled, which spin–orbit coupling, left out here, can change. In our tests on four salts of Fe with nearly degenerate d orbitals, the splittings were mostly 1.6 to 3 times too large.", "The remaining notes are on the crystal's structure and ground state.", "A real form can lie above another if it is made at high pressure or temperature. DFT can also misrank two forms, as r²SCAN puts rutile above anatase, and hcp Co above bcc.", "Without a U, r²SCAN can turn an insulating oxide or halide with moments into a metal.", "The magnetic orders were compared without spin–orbit coupling, which is strong on Os, and can change which is lowest.", "r²SCAN can give a metal moments that are too large, or that the real one lacks, and can choose the wrong order."], "caution": "The crystal's structure or ground state is in some doubt; see the notes after the results.", "values": {"sites": {"Os": {"isomer_shift_mm_per_s": -0.84, "quadrupole_coupling_mm_per_s": -3.83, "Vzz_1e21_V_per_m2": -5.38, "asymmetry": 0, "Vzz_axis": "along c", "contact_hyperfine_field_T": null}}}, "structure": {"cell": {"a": 5.9, "c": 14.281}, "sites": [["Na", "2a", 0, 0, 0], ["Ba", "2b", 0, 0, 0.25], ["Ba", "4f", "1/3", "2/3", 0.0883], ["Os", "4f", "1/3", "2/3", 0.6624], ["O", "6h", 0.5082, 0.0164, 0.25], ["O", "12k", 0.18, 0.36, 0.5913]], "relaxed_in": "r²SCAN", "starting_structure": "a measured one from the Crystallography Open Database"}, "ground_state": {"method": "r²SCAN", "program": "dft", "energy_above_hull_meV_per_atom": 14, "magnetic_order": "ferromagnetic"}, "notes_on_the_results": {"notes": ["At Os the calculation gives a contact hyperfine field of −56.2 T, counted as positive along the crystal's net spin moment.", "By Löwdin's projections in the DFT code, Os's d orbitals hold 5.75 electrons, and dxy + dx²−y² − (dxz + dyz)/2 − dz² is −0.07, with z along the axis of Vzz. These counts move charge from anions to cations, so they compare only between sites with like neighbours, and to about 0.03 electron. A positive imbalance makes Vzz more positive, but uneven p orbitals, which aren't counted, often outweigh it.", "The remaining notes are on the crystal's structure and ground state.", "The crystal lies 14 meV per atom above another structure of this formula, one from Alexandria in space group P-3m1.", "The Os ions lie on a symmetry axis and, by a rough count from the net moment, may have their d level partly filled. Uniform strains that split it led to no clearly lower state, but no run started from a Jahn–Teller distortion that alternates from ion to ion. So r²SCAN could have missed a gap that needs such a distortion, or an order of the orbitals or charges.", "The ground state's Fermi level lies about 0.3 eV below a gap of about 0.6 eV, with 2 holes between them for every 30 atoms.", "Spin–orbit coupling takes the ground state's density of states at the Fermi level from 0.31 to 0.38 per eV per atom."]}, "run_times": {"this_property": ["r²SCAN single point with electric field gradients (30 atoms, 324 k-points, spin-polarised): 5.2 min on 4 vCPUs (Intel Xeon).", "r²SCAN single point with electric field gradients on a coarser k-mesh as a check (30 atoms, 147 k-points, spin-polarised): 1.9 min on 4 vCPUs (Intel Xeon).", "r²SCAN single point (30 atoms, 576 k-points, spin-polarised): 93 s on 16 vCPUs (AMD EPYC).", "Together these used 53 vCPU-minutes."]}}